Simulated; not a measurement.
{"material": "amorphous SiO₂/largely crystalline HfO₂ with an oxide layer of Tb, at 10.9×10¹⁴ cations/cm²", "family": "thinner and thicker dipole layers between amorphous silica and largely crystalline hafnia", "design": {"dopant": "Tb", "codopant": null, "share": 50, "cations": 12}, "added_cations_1e14_per_cm2": {"Tb": 10.88}, "method": "Learned potentials made this structure. NEP89 quenched the two films, and PET-MAD relaxed them, and then, with every mass set to 25 u, melted the middle of the stack at 5000 K, held it at 3200 K for 4.5 ps, cooled it to 1400 K in 9 ps and then to 100 K, and relaxed it. r²SCAN in our DFT code at 500 eV (PAW, Γ point, dipole correction) then relaxed it for up to 12 steps, towards 0.12 eV/Å. Atoms tagged 0 stayed where the potentials put them, and those tagged 2 moved as one body. The undoped stacks' and crystalline oxides' values were calculated beforehand in our DFT code, with the same PAW files. A threshold shift is the vacuum step of a blank, which is the same stack with a layer of HfO₂, less this stack's. The learned potential is poor for open 4f shells, so it melted Y in place of Tb, and only the DFT relaxation tells the two apart. There Tb is trivalent, with its 4f electrons held in the core, so their levels are left out of the gap. The blank's layer has as many cations as this one. What HSE06 adds to the blank is taken from a blank with eight. No cell was tested for whether bonds still join the silica to the hafnia.", "check_against_measurements": "At this dose the method failed its check. With La, Al and Y, mean shifts from the blank were 0.37 V off, where predicting no shift gives 0.29, though the three came out in the measured order. From the stack with no layer, which wasn't the check's zero, they were 0.20 V off. The measured values were interpolated or scaled from other doses, and the other elements and quantities are unchecked at this one. No measured shift was compared for Tb.", "limits": "There is no silicon channel, gate metal or fixed charge, and the layer was put at the interface by hand. The potentials have no explicit long-range electrostatics. PET-MAD's energies favour large dipoles more than r²SCAN's do, so it probably exaggerates differences between layers. The slab's free faces can set its gap. The melt's height is fixed by an assumed volume for each oxide, which the added thickness mostly repeats.", "note": "This is one small glass. Its step scatters from glass to glass by 0.6 to 1.2 V, depending on the layer, so only the mean of many is a prediction. A state's shares are as our DFT code divides it among the atoms, and another division would give other shares.", "caution": "Some of these results are doubtful; see the notes after them.", "zero_of_the_shifts": "The blank only adds HfO₂ to HfO₂, which should shift nothing, yet its vacuum step lies 0.41 ± 0.05 V from that of the stack with no layer, for an unknown cause. So the zero of these shifts is unsure by about that much, and those from the blank were mostly more negative than the measured ones.", "threshold_shift_of_all_cells_V": {"mean": -0.633, "standard_error": 0.089, "cells": 128, "mean_from_the_stack_with_no_layer": -0.223}, "r2SCAN": {"vacuum_step_hafnia_less_silica_eV": -0.858, "slab_gap_eV": 4.137, "highest_filled_state_shares": {"O": 0.91, "Si": 0.0, "Hf": 0.01, "Tb": 0.07}, "lowest_empty_state_shares": {"O": 0.39, "Si": 0.0, "Hf": 0.6, "Tb": 0.0}, "threshold_shift_V": -0.393, "largest_force_left_eV_per_angstrom": 0.11, "dopants": {"Tb": {"effective_coordination_number": 5.17, "oxygen_bond_angstrom": 2.264, "share_of_its_oxygens_on_Si": 0.33, "share_of_its_oxygens_on_Hf": 0.56}}, "Si_O_Si_bridges": 42, "oxygens_on_one_Si": 12, "O_O_bonds": 0}, "structure_from_the_learned_potentials": {"cell_angstrom": [10.5, 10.5, 31.0], "elements": "O O O O Si O O Si Si Si O O Si O O O O Si Si O O O O O Si Si O Si O O O O O Si Si Si O Si Si Si Si O O O O O O Si O O O O O O O O O O Si Si Si O O Si O O Si O O O Si O O O Hf O O Hf O O O Hf O O Hf O Hf Hf O O O O Hf Hf Hf O O O Hf Hf O O O O O O O Hf Hf Hf Hf O O Hf Hf O O O O Hf O O Hf Hf O Hf O Hf O O O Hf O O O O O O Hf O O O O O O Tb O Tb O Tb Tb O O Tb O O O O Tb O O Tb O O Tb O Tb Tb O O O Tb Tb O", "tags": "010010111110011101101110100110101000000001110010011010100001000001101110212112121222212221121112211222222211111112221111121121121212121222221211111111111111111111111111111111", "positions_angstrom": [[6.782, 2.084, 7.618], [9.976, 7.126, 10.488], [2.41, 1.189, 8.416], [6.141, 0.869, 5.379], [1.93, 6.224, 16.772], [6.708, 7.78, 6.647], [7.685, 10.454, 14.094], [0.032, 0.569, 11.548], [6.574, 5.454, 10.796], [7.121, 9.41, 13.009], [3.926, 4.281, 12.682], [4.824, 8.987, 5.5], [7.979, 6.825, 7.065], [4.992, 1.959, 12.184], [5.209, 5.896, 9.957], [6.261, 3.936, 11.27], [10.348, 5.186, 8.301], [2.467, 0.373, 9.833], [9.281, 6.279, 9.276], [9.706, 1.882, 8.021], [1.444, 1.031, 10.905], [8.149, 8.795, 11.878], [8.008, 5.511, 10.0], [5.014, 4.557, 7.816], [5.25, 0.661, 11.22], [10.426, 5.354, 6.685], [1.465, 5.712, 6.233], [6.782, 6.07, 16.414], [2.109, 9.339, 9.453], [2.702, 5.34, 8.511], [6.728, 6.252, 12.218], [10.083, 3.88, 6.129], [10.126, 1.14, 12.989], [9.359, 0.531, 8.855], [7.016, 2.098, 6.006], [4.957, 0.007, 6.107], [5.346, 5.989, 5.557], [6.513, 0.741, 8.476], [1.21, 9.049, 8.139], [5.143, 7.518, 6.167], [9.977, 2.309, 6.475], [6.568, 8.184, 13.946], [0.12, 9.429, 11.769], [7.094, 7.55, 17.021], [9.336, 6.486, 6.19], [7.905, 10.429, 8.494], [3.869, 0.232, 10.571], [2.366, 6.455, 7.384], [0.948, 1.643, 6.14], [5.886, 10.017, 12.136], [6.179, 1.118, 9.995], [7.331, 5.355, 7.254], [2.821, 4.905, 17.163], [8.602, 1.874, 5.666], [3.93, 3.615, 10.129], [1.222, 7.476, 7.929], [6.362, 3.542, 5.606], [3.753, 7.246, 7.03], [2.174, 0.802, 6.82], [5.871, 6.752, 13.512], [5.979, 4.816, 6.535], [10.334, 9.829, 8.414], [5.356, 10.391, 7.705], [4.13, 4.898, 9.132], [1.809, 9.721, 6.792], [4.348, 7.012, 13.193], [4.713, 3.49, 11.578], [3.577, 0.885, 5.999], [9.405, 0.872, 10.429], [6.011, 5.942, 14.954], [9.634, 8.108, 11.74], [8.545, 7.534, 8.385], [7.616, 5.621, 23.795], [9.608, 3.968, 21.611], [2.364, 6.74, 24.091], [9.325, 6.872, 22.011], [5.908, 7.28, 21.828], [9.366, 1.489, 24.093], [2.181, 10.173, 17.367], [7.613, 8.147, 23.603], [7.872, 7.066, 19.776], [4.114, 4.157, 25.191], [4.106, 2.9, 23.608], [5.864, 8.113, 25.554], [2.363, 1.492, 24.093], [9.336, 4.421, 18.776], [5.866, 6.739, 24.086], [4.113, 9.406, 25.189], [2.366, 5.306, 25.621], [9.659, 9.284, 21.258], [0.17, 1.646, 19.601], [0.611, 8.147, 23.605], [7.753, 8.184, 21.479], [10.232, 2.411, 14.671], [3.869, 3.076, 21.291], [5.867, 5.305, 25.615], [0.612, 2.898, 23.61], [4.858, 10.488, 15.047], [5.68, 0.634, 20.028], [5.865, 1.489, 24.091], [9.365, 2.862, 25.563], [2.362, 8.114, 25.561], [5.864, 0.053, 25.618], [2.365, 0.055, 25.619], [4.114, 0.374, 23.799], [7.614, 2.897, 23.607], [2.356, 1.729, 22.009], [9.142, 5.483, 20.397], [7.7, 2.897, 21.506], [0.649, 2.599, 21.419], [3.333, 8.847, 18.345], [0.131, 6.808, 19.755], [7.267, 4.621, 20.704], [0.614, 9.402, 25.19], [7.615, 9.402, 25.188], [9.365, 0.052, 25.619], [10.163, 2.663, 16.917], [5.84, 1.999, 21.853], [0.376, 5.745, 16.985], [9.089, 0.318, 20.107], [6.334, 1.991, 16.875], [7.615, 0.372, 23.801], [0.619, 0.849, 17.635], [3.976, 8.199, 21.439], [9.363, 8.11, 25.557], [0.746, 7.948, 21.27], [9.683, 9.936, 18.373], [7.616, 4.155, 25.188], [7.606, 1.771, 19.779], [9.363, 5.304, 25.617], [6.062, 5.037, 17.523], [0.615, 4.154, 25.194], [1.905, 3.722, 20.383], [5.863, 2.865, 25.559], [2.106, 6.468, 15.168], [0.615, 0.371, 23.8], [0.616, 5.619, 23.801], [2.363, 2.864, 25.565], [9.366, 6.738, 24.088], [4.106, 8.149, 23.605], [9.293, 1.482, 21.905], [4.113, 5.623, 23.8], [2.37, 6.992, 22.019], [2.232, 2.228, 17.442], [9.883, 8.119, 15.859], [9.52, 7.644, 17.856], [4.234, 2.831, 15.321], [8.093, 3.358, 17.156], [4.425, 7.597, 19.585], [9.943, 6.11, 14.892], [10.374, 9.527, 14.28], [5.049, 10.17, 18.385], [4.625, 10.03, 21.226], [2.678, 4.195, 14.367], [7.282, 9.808, 20.393], [0.319, 4.289, 14.28], [4.463, 4.822, 20.878], [8.225, 2.768, 14.955], [0.978, 3.92, 18.267], [2.221, 8.926, 20.298], [9.957, 7.424, 13.149], [4.392, 3.168, 17.444], [1.773, 2.277, 14.26], [2.005, 9.658, 14.243], [3.45, 8.234, 14.656], [4.502, 2.265, 19.562], [6.069, 9.524, 16.553], [6.204, 1.821, 14.665], [0.181, 0.608, 15.702], [2.015, 7.479, 17.738], [4.344, 8.265, 16.653], [2.828, 0.895, 15.411], [5.809, 5.956, 19.703], [8.257, 5.423, 16.188]]}, "structure_after_r2SCAN": {"cell_angstrom": [10.5, 10.5, 31.0], "elements": "O O O O Si O O Si Si Si O O Si O O O O Si Si O O O O O Si Si O Si O O O O O Si Si Si O Si Si Si Si O O O O O O Si O O O O O O O O O O Si Si Si O O Si O O Si O O O Si O O O Hf O O Hf O O O Hf O O Hf O Hf Hf O O O O Hf Hf Hf O O O Hf Hf O O O O O O O Hf Hf Hf Hf O O Hf Hf O O O O Hf O O Hf Hf O Hf O Hf O O O Hf O O O O O O Hf O O O O O O Tb O Tb O Tb Tb O O Tb O O O O Tb O O Tb O O Tb O Tb Tb O O O Tb Tb O", "tags": "010010111110011101101110100110101000000001110010011010100001000001101110212112121222212221121112211222222211111112221111121121121212121222221211111111111111111111111111111111", "positions_angstrom": [[6.782, 2.084, 7.618], [10.05, 7.125, 10.423], [2.41, 1.189, 8.416], [6.141, 0.869, 5.379], [2.11, 6.328, 16.592], [6.708, 7.78, 6.647], [7.81, 10.357, 14.038], [0.068, 0.606, 11.496], [6.633, 5.39, 10.728], [7.205, 9.356, 12.938], [4.153, 4.329, 12.631], [4.824, 8.987, 5.5], [7.979, 6.825, 7.065], [5.028, 1.936, 12.152], [5.242, 5.87, 9.946], [6.346, 3.844, 11.114], [10.348, 5.186, 8.301], [2.496, 0.362, 9.824], [9.314, 6.276, 9.25], [9.706, 1.882, 8.021], [1.474, 1.069, 10.856], [8.188, 8.742, 11.773], [8.062, 5.481, 9.945], [5.014, 4.557, 7.816], [5.272, 0.629, 11.211], [10.426, 5.354, 6.685], [1.465, 5.712, 6.233], [6.927, 6.005, 16.266], [2.126, 9.334, 9.438], [2.702, 5.34, 8.511], [6.853, 6.129, 12.169], [10.083, 3.88, 6.129], [10.229, 1.167, 12.947], [9.359, 0.531, 8.855], [7.016, 2.098, 6.006], [4.957, 0.007, 6.107], [5.346, 5.989, 5.557], [6.513, 0.741, 8.476], [1.21, 9.049, 8.139], [5.143, 7.518, 6.167], [9.977, 2.309, 6.475], [6.627, 8.121, 13.853], [0.148, 9.465, 11.666], [7.283, 7.466, 16.879], [9.336, 6.486, 6.19], [7.905, 10.429, 8.494], [3.885, 0.181, 10.584], [2.366, 6.455, 7.384], [0.948, 1.643, 6.14], [5.959, 9.993, 12.096], [6.172, 1.122, 9.982], [7.331, 5.355, 7.254], [2.994, 4.979, 16.916], [8.602, 1.874, 5.666], [3.942, 3.592, 10.104], [1.222, 7.476, 7.929], [6.362, 3.542, 5.606], [3.753, 7.246, 7.03], [2.174, 0.802, 6.82], [5.945, 6.672, 13.4], [5.979, 4.816, 6.535], [10.334, 9.829, 8.414], [5.356, 10.391, 7.705], [4.13, 4.898, 9.132], [1.809, 9.721, 6.792], [4.454, 6.978, 13.004], [4.803, 3.457, 11.511], [3.577, 0.885, 5.999], [9.404, 0.917, 10.418], [6.062, 5.893, 14.854], [9.699, 8.119, 11.66], [8.545, 7.534, 8.385], [7.876, 5.679, 23.638], [9.87, 4.0, 21.439], [2.624, 6.798, 23.935], [9.577, 6.917, 21.864], [6.166, 7.329, 21.667], [9.626, 1.546, 23.936], [2.475, 10.248, 17.254], [7.873, 8.205, 23.446], [8.145, 7.134, 19.624], [4.374, 4.214, 25.035], [4.366, 2.958, 23.452], [6.124, 8.171, 25.398], [2.623, 1.549, 23.936], [9.529, 4.516, 18.606], [6.126, 6.797, 23.93], [4.373, 9.463, 25.033], [2.626, 5.364, 25.465], [9.924, 9.32, 21.099], [0.431, 1.69, 19.466], [0.871, 8.204, 23.449], [8.014, 8.232, 21.33], [10.456, 2.452, 14.609], [4.132, 3.086, 21.133], [6.127, 5.362, 25.458], [0.872, 2.955, 23.454], [5.034, 10.465, 14.895], [5.937, 0.656, 19.845], [6.125, 1.547, 23.935], [9.625, 2.919, 25.406], [2.622, 8.171, 25.404], [6.124, 0.111, 25.461], [2.625, 0.113, 25.462], [4.374, 0.432, 23.643], [7.874, 2.955, 23.451], [2.613, 1.772, 21.86], [9.387, 5.526, 20.265], [7.952, 2.939, 21.346], [0.915, 2.644, 21.266], [3.598, 8.872, 18.183], [0.423, 6.804, 19.636], [7.52, 4.683, 20.604], [0.874, 9.46, 25.034], [7.875, 9.459, 25.032], [9.625, 0.11, 25.463], [10.386, 2.681, 16.816], [6.1, 2.037, 21.687], [0.556, 5.846, 16.847], [9.35, 0.366, 19.974], [6.498, 1.968, 16.752], [7.875, 0.43, 23.644], [0.892, 0.894, 17.53], [4.231, 8.248, 21.285], [9.623, 8.168, 25.401], [1.015, 7.986, 21.123], [9.949, 9.98, 18.245], [7.876, 4.213, 25.031], [7.877, 1.841, 19.592], [9.623, 5.362, 25.46], [6.224, 5.0, 17.397], [0.875, 4.211, 25.038], [2.151, 3.768, 20.227], [6.123, 2.922, 25.403], [2.272, 6.613, 15.003], [0.875, 0.428, 23.643], [0.876, 5.677, 23.645], [2.623, 2.922, 25.408], [9.626, 6.796, 23.932], [4.366, 8.207, 23.449], [9.546, 1.522, 21.752], [4.373, 5.681, 23.644], [2.632, 7.039, 21.87], [2.456, 2.308, 17.294], [10.023, 8.163, 15.752], [9.775, 7.694, 17.79], [4.434, 2.838, 15.194], [8.278, 3.308, 17.071], [4.651, 7.62, 19.438], [10.046, 6.135, 14.787], [10.565, 9.546, 14.182], [5.36, 10.137, 18.226], [4.874, 10.077, 21.046], [2.88, 4.285, 14.326], [7.552, 9.876, 20.283], [0.524, 4.336, 14.278], [4.724, 4.82, 20.682], [8.439, 2.685, 14.878], [1.191, 4.006, 18.121], [2.466, 8.978, 20.153], [10.066, 7.456, 13.056], [4.596, 3.202, 17.326], [1.975, 2.346, 14.081], [2.194, 9.704, 14.049], [3.714, 8.334, 14.461], [4.715, 2.238, 19.41], [6.332, 9.482, 16.355], [6.383, 1.826, 14.556], [0.486, 0.645, 15.591], [2.213, 7.55, 17.603], [4.567, 8.251, 16.499], [3.014, 0.937, 15.249], [6.068, 6.0, 19.528], [8.356, 5.304, 15.956]]}, "notes_on_the_results": {"known_limit": "Where our DFT code holds a lanthanide's 4f shell in the core, it uses pslibrary's PAW files with an added f projector. That projector was set by agreement with VASP, so a repeat in VASP isn't wholly independent. "}, "run_times": ["melt and quench of 2 cells with the learned potential PET-MAD, 64 runs (174 atoms): 2,714 to 5,619 s each on 4 vCPUs (AMD EPYC, Intel Xeon).", "r²SCAN relaxation in our DFT code, 128 runs (174 atoms): 144 to 793 s each on 16 vCPUs (AMD EPYC, Intel Xeon).", "HSE06 single point in our DFT code, 4 runs (174 atoms): 538 to 1,112 s each on 16 vCPUs (AMD EPYC, Intel Xeon)."]}